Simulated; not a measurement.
{"formula": "FeIn2Cl8", "space_group": "C2/m", "property": "band gap", "method": {"name": "HSE06, without phonons or spin–orbit coupling", "program": "dft", "known_error": "In our tests on 44 magnetic insulators of 3d metals, HSE06 missed the measured gap, mostly an edge of absorption, by 0.7 eV on average, and was usually too wide."}, "notes": ["Whether the gap is direct is judged in the zone of the magnetic cell, which is twice as large as the crystal's primitive cell and folds its bands.", "Excitations within a partly filled d shell can absorb light far below this gap.", "HSE06 with spin–orbit coupling isn't set up here for magnets.", "Spin–orbit coupling, which is left out, may change this gap.", "The remaining notes are on the crystal's structure and ground state.", "r²SCAN+U+rVV10 can choose the wrong magnetic order, or give one to a crystal that really has none."], "caution": "The crystal's structure or ground state is in some doubt; see the notes after the results.", "values": {"band_gap_eV": 3.42, "gap_type": "direct", "least_direct_gap_eV": 3.42, "band_gap_with_spin_orbit_eV": null, "sizes_of_the_largest_moments_within_atomic_spheres_μB": {"Fe": 3.62}}, "structure": {"cell": {"a": 15.079, "b": 6.834, "c": 6.212, "beta": 87.28}, "sites": [["Fe", "2a", 0, 0, 0], ["In", "4i", 0.1491, 0, 0.5566], ["Cl", "4i", 0.1472, 0, 0.1716], ["Cl", "4i", 0.298, 0, 0.6441], ["Cl", "8j", 0.0608, 0.2486, 0.7434]], "relaxed_in": "r²SCAN+U+rVV10 (U = 2.5 eV on Fe)", "starting_structure": "a guess, made by putting other elements into a known structure and scaling its cell"}, "ground_state": {"method": "r²SCAN+U+rVV10", "program": "dft", "energy_above_hull_meV_per_atom": 109, "band_gap_eV": 2.95, "magnetic_order": "antiferromagnetic", "kind_of_order_is_decided_in_this_method": false}, "notes_on_the_results": {"notes": ["The remaining notes are on the crystal's structure and ground state.", "The crystal's relaxation moved far from the starting structure.", "The magnetic order is undecided, since the lowest states are too close to rank with confidence.", "The gap depends on the order: in r²SCAN+U+rVV10 and on the same k-points, another state, with a net moment of 4.0 μB per formula unit, has a gap that is 0.13 eV narrower."]}, "run_times": {"this_property": ["HSE06 single point with band energies, 2 runs (22 atoms, 12 k-points, bands at 7 k-points, spin-polarised): 77 s to 2.2 min each on 32 vCPUs (Intel Xeon).", "PBEsol+U single point, 2 runs (22 atoms, 6 k-points, spin-polarised): 13 to 29 s each on 4 vCPUs (Intel Xeon).", "PBEsol+U search for the lowest filling of the orbitals (22 atoms, 6 k-points, spin-polarised, light settings): 24 s on 4 vCPUs (Intel Xeon).", "Together these used 1.9 vCPU-hours."]}}